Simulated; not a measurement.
{"what": "One Kr atom of 25 eV hits bare amorphous InGaZnO₄, along the normal, as an ion from a plasma would", "aimed_at": "point 1 of an evenly scattered sequence", "series": "Other records change one of the energy, the projectile, the angle, the aim and the surface.", "method": "Born–Oppenheimer dynamics on r²SCAN forces from plane-wave PAW DFT in VASP, at a cutoff of 400 eV, with the PAW files O_GW_new, Zn_GW, In_d_GW, Ga_d_GW, H_GW and Kr_GW, the Γ point, Gaussian smearing of 0.08 eV and no dipole correction. Our script moved the atoms by velocity Verlet, with a varying time step. The slab was relaxed in r²SCAN, to forces of 0.04 eV/Å, and starts at rest, with no thermal or zero-point motion. The Kr arrives as a neutral atom with 25 eV far from the surface, and stands for an ion that has been neutralised on its way in. The atoms at the slab's back are on weak springs, with friction and a mass of at least 16 daltons, so that they take up the shock as a deep solid would. Atoms over 6.1 Å to the side of the first contact have a weaker friction, which takes up what would have spread sideways, unless the projectile has touched them or they're off their sites. Spin-polarised states are tried as atoms come loose. They're also tried every 70 steps while a bond is broken. From 97 fs on, up to 32 more trials come every four steps while a recoil of B, C, N, O, S, Se, Mo or W that has been torn from its bonds has no moment, or has come back with a high spin (when a lower one is tried), and up to 20 of them every ten steps while a bond is broken and there's no spin. A torn recoil counts as loose. If a trial's state is lower, and the atom or group that gains the moment is loose, that gets the difference back as motion, having been pulled back by too high a state. Otherwise the difference is lost. Whatever comes clear of the slab is taken out of the cell, and its energy is corrected for the rest of its way by calculating it and the slab apart. The run ends 60 fs after the last atom had 1 eV or was on its way out, or at a limit of time or steps. It goes on for up to 510 fs after the hardest collision while a halogen, or a projectile heavier than He, is driven in and most of the energy is potential, since it may then rebound. If a bond has changed, an atom other than H is over 2 Å from its place, or the slab has gained or lost an atom, it's then relaxed with its back held, which is a sudden quench. Any fall to another spin state that VASP made by itself, between trials, counts in the total's error.", "surface": "The slab was cut from a glass that the learned potential PET-MAD-S 1.6 quenched from the melt, and that r²SCAN+rVV10 relaxed to zero stress. Its lower part is held, and carries three split water molecules. That potential placed the water, and annealed the slab, and r²SCAN+rVV10 then chose among several forms. This is one patch of 1.2 nm² of one glass, whose sites differ from each other and from other patches'. For this impact it was repeated sideways, to 2 times the area. The cell is Ga₂₄In₂₄Zn₂₄O₁₀₂H₁₂, over 233 Å², and 11.4 Å thick. Here only 40 atoms count as its back, and the rest are free.", "known_errors": "This is one trajectory, and no yield or mean. The first collision changes smoothly with the aim and the energy, but what leaves and what damage stays can change wholly with a shift of a few tenths of an Å, as a real surface's vibrations would bring. The surface is undamaged, where one under a plasma is soon disordered. The electrons stay in their ground state, so an ion's neutralisation energy and any heating of the electrons are left out. Along the part of its path that lies no more than 1 Å outside the slab, Lindhard and Scharff's formula puts the projectile's loss to them at 1.2 eV (5% of its energy), which is only a rough guide for so slow an atom. The usual cells' sizes and frictions were tested with the learned potential NEP89 and a ZBL repulsion, on 780 impacts of Ar at 25 to 75 eV on 13 surfaces, against cells of about 800 to 1,500 atoms, which for the amorphous ones were wider but no deeper. The projectile's fate was the same in 97%, and the energy that it kept differed by a mean 0.4% of the impact's. Where either cell lost an atom off its top, both lost as many in about 70%. The counts of broken bonds differed by 28% of their mean. This sort of impact hasn't been checked against measurements.", "depths": "Depths count down from the host's top, which is the highest atom of its own elements in the slab at rest, outside any loose molecule, and are negative above that. Bonds are judged by distance.", "first_atoms_near_the_line_of_flight_in_r²SCAN": [{"atom": "O", "depth_Å": 2.03, "off_the_line_by_Å": 0.86, "bonded_to": "1 Ga, 1 In and 1 Zn", "its_shortest_bond_Å": 1.86, "Bader_charge_e": -1.24}, {"atom": "Zn", "depth_Å": 2.03, "off_the_line_by_Å": 1.02, "bonded_to": "3 O", "its_shortest_bond_Å": 1.87, "Bader_charge_e": 1.23}, {"atom": "In", "depth_Å": 3.81, "off_the_line_by_Å": 1.78, "bonded_to": "5 O", "its_shortest_bond_Å": 2.11, "Bader_charge_e": 1.9}, {"atom": "O", "depth_Å": 4.96, "off_the_line_by_Å": 1.19, "bonded_to": "2 Ga and 1 In", "its_shortest_bond_Å": 1.88, "Bader_charge_e": -1.3}], "the_hardest_collision": {"about": "The step with the greatest force on the projectile, before anything had left. Its potential energy counts from the slab at rest and the projectile far away, and is a single point in each method on r²SCAN's structures.", "fs": 39.8, "depth_Å": 0.85, "nearest_atom": "Zn", "distance_Å": 1.7, "r²SCAN_force_eV_per_Å": 33.1, "the_projectile's_kinetic_energy_eV": 7.42, "potential_energy_eV": {"r²SCAN": 12.25, "r²SCAN+rVV10": 12.03, "PBEsol": 11.57, "RPBE": 13.17}, "the_methods'_spread": "1.60 eV, which is 6% of the impact's energy"}, "afterwards": {"about": "The slab was relaxed in r²SCAN to forces of 0.06 eV/Å, which can leave a few tenths of an eV of strain. The lasting energy is that of this slab, and of each atom or group that was taken out, relaxed and at rest, over the untouched slab's and the free projectile's. The other methods' are single points on r²SCAN's structures.", "lasting_energy_eV (negative is downhill)": {"r²SCAN": 1.5, "r²SCAN+rVV10": 1.44, "PBEsol": 1.38, "RPBE": 1.5}, "methods_on_its_sign": "they agree", "starting_places_with_no_like_atom_within_1_Å": "1 Zn and 1 O", "the_furthest_moves_of_over_1_Å": ["O from 0.25 0.82 -2.03 to 2.53 2.95 -2.97", "Zn from -0.13 -1.01 -2.03 to -0.57 -2.44 -3.34", "O from 2.87 3.57 -2.60 to 3.17 5.41 -2.43"]}, "starting_structure": {"about": "36 atoms at and beneath the first contact, relaxed in r²SCAN. All places are in Cartesian Å, with x and y from the aim, and z from the host's top. The line of flight crosses x = y = 0 at z = 1.94.", "cell": [[-10.511, 10.751, 0.0], [-11.147, -10.751, 0.0], [0.0, 0.0, 25.4]], "r²SCAN_gap_on_these_k-points_eV": 2.0, "atoms": ["O 2.21 2.76 0.00", "O -2.07 -4.00 -0.42", "O 0.96 -5.01 -0.95", "In 3.62 1.94 -1.18", "Ga 1.60 3.92 -1.21", "Ga -0.90 -5.07 -1.34", "O -0.29 3.81 -1.58", "Zn 2.17 -3.83 -1.62", "O 3.87 -3.15 -1.79", "Ga -2.45 -2.99 -1.89", "O 0.25 0.82 -2.03", "Zn -0.13 -1.01 -2.03", "O -2.01 -1.23 -2.21", "O 3.04 0.37 -2.40", "Ga -0.86 2.26 -2.41", "Zn 3.28 -1.47 -2.44", "O -2.61 1.77 -2.57", "Ga -4.47 2.13 -2.59", "O 1.21 -2.29 -2.61", "O 2.87 3.57 -2.60", "O -1.14 -4.04 -2.88", "O -3.70 -3.47 -3.20", "O -4.80 0.55 -3.59", "In -2.76 0.05 -3.80", "In 1.53 0.92 -3.81", "O -0.12 2.28 -4.15", "O 4.22 -1.61 -4.20", "Ga 0.74 -2.62 -4.41", "O 0.86 -0.82 -4.96", "Ga -0.46 3.87 -5.02", "O 3.18 1.38 -5.02", "O -0.65 -3.59 -5.27", "O -2.62 -1.07 -5.46", "O -2.69 1.69 -5.54", "O 0.76 1.30 -6.80", "Ga 1.06 -0.52 -6.82"]}, "run_times": ["r²SCAN relaxation in VASP, 2 runs (186 atoms): 4,363 to 9,011 s each on 32 vCPUs (AMD EPYC).", "single points of a free atom or molecule in VASP, in several spin states (r²SCAN) (1 atoms): 33 s on 16 vCPUs (AMD EPYC).", "a leg of a r²SCAN trajectory in VASP, 9 runs (187 atoms): 3,234 to 11,628 s each on 32 vCPUs (AMD EPYC, Intel Xeon).", "r²SCAN relaxation in VASP, after an impact (186 atoms): 9,615 s on 32 vCPUs (Intel Xeon).", "single points in VASP (r²SCAN, r²SCAN+rVV10, PBEsol, RPBE), 3 runs (186 to 187 atoms): 1,375 to 1,738 s each on 32 vCPUs (AMD EPYC, Intel Xeon).", "single points of a free atom or molecule in VASP, in several spin states (r²SCAN, r²SCAN+rVV10, PBEsol, RPBE) (1 atoms): 46 s on 16 vCPUs (AMD EPYC).", "r²SCAN single point in VASP, with Bader's charges by critic2 (186 atoms): 1,355 s on 32 vCPUs (AMD EPYC)."]}